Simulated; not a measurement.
{"formula": "Ti2Fe3Ir", "space_group": "P6_3/mmc", "property": "optical response and colour of a metal", "method": {"name": "r²SCAN", "program": "dft", "known_error": "In our tests on 21 metals, its reflectance near 633 nm missed the measured one by 4 percentage points in the median, but by 19 to 28 in copper, TiN and AuAl₂, and in an earlier test by 38 in VN."}, "notes": ["The spectrum is that of independent particles, without local fields or spin–orbit coupling. The free electrons' damping isn't calculated, but taken as 0.1 eV. The transitions between bands are smeared by 0.1 eV, and their lifetimes, which would smooth peaks and dips, are left out.", "A reflectance is a flat surface's at normal incidence, and the colour is that of its mirror reflection in daylight. They and ε are means over polarisations. The film is free-standing and has that mean ε, and the sunlight is AM1.5G. The sphere is far smaller than the wavelength, and a value for a range is a mean over photon energy. The dip is the lowest clear local minimum from 390 to 750 nm, and its place is only rough.", "These are the figures of the magnetic order that is given, and can change much with that order. The plasma energy and colour can be far off if the moments are false.", "The lowest plasmon is taken as the first energy at which ε₁ rises through zero with an ε₂ under 2, or under 5 if that zero is sharp. The strongest peak of energy loss can lie far higher. Over 8 eV ε₁ often grazes zero, so the plasmon can be many eV wide, and another zero could have counted. Its energy hasn't been tested against measurement.", "The remaining notes are on the crystal's structure and ground state.", "r²SCAN puts the magnetic metals Cr, Fe and Co too low in energy beside many of their compounds, so one that has been made can seem unstable, most of all where that element is among its competing phases.", "r²SCAN can give a metal moments that are too large, or that the real one lacks, and can choose the wrong order."], "structure": {"cell": {"a": 4.843, "c": 8.204}, "sites": [["Ti", "4f", "1/3", "2/3", 0.0578], ["Fe", "6h", 0.8288, 0.6576, 0.25], ["Ir", "2a", 0, 0, 0]], "relaxed_in": "r²SCAN", "starting_structure": "a calculated one from the Alexandria database"}, "values": {"unscreened_plasma_energy_of_free_electrons_eV": 2.57, "least_unscreened_plasma_energy_over_polarisations_eV": 2.28, "polarisation_of_plasmon_and_onset": "along c", "lowest_plasmon_eV": 9.72, "interband_onset_eV": null, "reflectance_percent": {"450 nm": 53, "550 nm": 56, "633 nm": 61, "650 nm": 62}, "permittivity_at_633_nm": {"ε1": -3.3, "ε2": 28}, "dip_in_reflectance": {"wavelength_nm": 390, "reflectance_percent": 50}, "interband_ε2": {"0.5 eV": 92, "0.75 eV": 64, "1 eV": 38, "1.25 eV": 37, "1.5 eV": 36, "2 eV": 27, "3 eV": 18, "5 eV": 8.4}, "plasmonic_quality_−ε1/ε2_at_633_nm": 0.12, "colour_CIELAB": {"L*": 80, "a*": 3, "b*": 4, "C*": 5}, "sunlight_absorbed_by_an_opaque_piece_percent": 39, "daylight_through_a_10_nm_film_percent": 19, "width_of_hyperbolic_range_eV": 0.0, "absorption_of_a_small_sphere_in_water_um2_per_um3": {"400 to 700 nm": 12, "700 to 1350 nm": 3.7}, "mean_interband_ε2_from_800_to_2500_nm": 49}, "ground_state": {"method": "r²SCAN", "program": "dft", "energy_above_hull_meV_per_atom": 94, "magnetic_order": "ferrimagnetic"}, "notes_on_the_results": {"notes": ["The free electrons' plasma energy is 2.57 eV (2.3 across c and 3.1 along c). The plasmon is given for light polarised along c, where the crystal conducts best. That polarisation's ε₁ first rises through zero at 0.85 eV, but with an ε₂ of 46 that is too damped to count as a plasmon. The lowest zero that is sharp, or has little loss, is the plasmon at 9.72 eV.", "Up to 8 eV, the mean ε₂ of the transitions between bands has a local peak of 24 at 3.6 eV. For light polarised along c, the ε₂ of the transitions between bands is already over 1 at 0.3 eV, the lowest energy that is looked at, so no onset is given. A clear window, in which it stays under 1 just above the plasmon, is looked for only where the plasmon lies under 5 eV.", "The absorption of a small sphere of it in water has no strong, clear peak between 0.5 and 5 eV, but rises to 59 μm² per μm³ by 5 eV. The sphere's plasmon needs ε₁ near −3.5 and a small ε₂.", "From 2.41 eV to 3.15 eV, ε₁ is negative for one polarisation and positive for another, and that is the widest of several such stretches. But to count as hyperbolic it has to be larger in size than ε₂ in both, and no such range is 0.05 eV wide. Within that stretch it comes nearest at 2.90 eV, where ε is 2.3 + 18i across c and −2.3 + 18i along c."]}, "run_times": {"this_property": ["r²SCAN single point with independent-particle optics (12 atoms, 600 k-points, 209 bands, k·p interpolation between the k-points, spin-polarised): 1.8 min on 16 vCPUs (Intel Xeon)."]}}